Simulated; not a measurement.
{"formula": "C26H36N2O4", "space_group": "P-1", "property": "band gap", "method": {"name": "HSE06, without phonons or spin–orbit coupling, but for the values that name the coupling", "program": "dft", "known_error": ""}, "notes": ["Coordinates of k are in the reciprocal axes of the conventional cell."], "structure": {"cell": {"a": 6.806, "b": 6.771, "c": 12.385, "alpha": 91.41, "beta": 99.03, "gamma": 100.24}, "sites": [["C", "2i", -0.0122, 0.3181, 0.3883], ["C", "2i", 0.0663, 0.1616, 0.7923], ["C", "2i", 0.089, 0.9884, 0.8504], ["C", "2i", 0.0758, 0.2957, 0.0674], ["C", "2i", 0.2094, 0.4474, 0.691], ["C", "2i", 0.2333, 0.2713, 0.7519], ["C", "2i", 0.208, 0.2941, 0.4015], ["C", "2i", 0.2522, 0.1082, 0.46], ["C", "2i", 0.2767, 0.9305, 0.8695], ["C", "2i", 0.2893, 0.3824, 0.0529], ["C", "2i", 0.4204, 0.2071, 0.7706], ["C", "2i", 0.4426, 0.0397, 0.8293], ["C", "2i", 0.4756, 0.0944, 0.4731], ["H", "2i", 0.0274, 0.7303, 0.011], ["H", "2i", 0.0597, 0.6695, 0.5315], ["H", "2i", 0.0181, 0.3952, 0.1211], ["H", "2i", 0.1102, 0.8148, 0.6559], ["H", "2i", 0.0951, 0.6578, 0.2685], ["H", "2i", 0.1621, 0.9737, 0.4136], ["H", "2i", 0.2051, 0.1087, 0.5406], ["H", "2i", 0.2508, 0.2889, 0.3198], ["H", "2i", 0.2961, 0.8, 0.9159], ["H", "2i", 0.2957, 0.5307, 0.0198], ["H", "2i", 0.3434, 0.5294, 0.6616], ["H", "2i", 0.3024, 0.4292, 0.4459], ["H", "2i", 0.3443, 0.2857, -0.0027], ["H", "2i", 0.3904, 0.4, 0.1316], ["H", "2i", 0.4341, 0.7733, 0.478], ["H", "2i", 0.4117, 1.0067, 0.1555], ["H", "2i", 0.4773, 0.9004, 0.6077], ["H", "2i", 0.4526, 0.709, 0.2615], ["O", "2i", 0.0823, 0.108, 0.1174], ["O", "2i", 0.1144, 0.7829, 0.2232], ["N", "2i", 0.0376, 0.5043, 0.6722]], "relaxed_in": "r²SCAN+rVV10", "starting_structure": "a measured one from the Crystallography Open Database"}, "values": {"band_gap_eV": 3.49, "gap_type": "direct", "valence_top_at": "zone-boundary point k = (0.5, −0.5, 0)", "conduction_bottom_at": "zone-boundary point k = (0.5, −0.5, 0)", "least_direct_gap_eV": 3.49, "band_gap_with_spin_orbit_eV": 3.49}, "ground_state": {"method": "r²SCAN+rVV10", "program": "dft", "energy_above_hull_meV_per_atom": 149, "band_gap_eV": 2.66, "magnetic_order": "none"}, "notes_on_the_results": {"notes": ["Spin–orbit coupling doesn't change the gap in r²SCAN on this structure, and so is taken not to change HSE06's.", "The remaining notes are on the crystal's structure and ground state.", "Its volume ends 7% smaller than in the measured structure from which it began. The calculation leaves out thermal and zero-point expansion."]}, "run_times": {"this_property": ["HSE06 single point with band energies (68 atoms, 18 k-points, bands at 7 k-points): 27 s on 32 vCPUs (AMD EPYC).", "r²SCAN single point, 2 runs (68 atoms): 8 s (18 k-points) and 18 s (80 k-points) on 16 vCPUs (AMD EPYC).", "r²SCAN single point with band energies, 3 runs (68 atoms, 18 k-points): from 10 s (bands at 15 k-points) to 25 s (bands at 105 k-points) on 16 vCPUs (AMD EPYC), summing to 48 s.", "r²SCAN+SOC single point with band energies (68 atoms, 18 k-points, with a search for the band edges over many further k-points): 23 s on 16 vCPUs (AMD EPYC).", "Together these used 40 vCPU-minutes.", "Of these, the runs added for a study of the band edges with spin–orbit coupling (methods run: r²SCAN, r²SCAN+SOC) used 26 vCPU-minutes.", "A calculation may also rest on runs that weren't added for it."]}}